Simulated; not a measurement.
{"property": "core-level binding energies and their shifts (XPS)", "surface": "bare MgO(100)", "species": "InMe3 (trimethylindium), adsorbed whole. Its In is bonded to 1 O of the surface.", "structure_from": "r²SCAN+rVV10 in our DFT code relaxed it, after a search with a learned potential. It's the lowest structure found in which the adsorbate stays whole, and its reactions, which may lead lower, weren't searched for. In that functional it lies at -1.31 eV from the clean slab and the free adsorbate.", "series": ["Core levels after adsorption of the compounds MMe3 on bare MgO(100), changing the central atom M", "Core levels after adsorption of InMe3 on bare oxides, changing the oxide"], "slab": "The slab was cut from the bulk crystal, with 3 planes, of which the lowest is held. Its back is bare and relaxed. Here its cell has 48 Mg, 48 O, In, 3 C and 9 H in all, on 1.41 nm², which makes 0.71 of the added species per nm².", "definition": "A binding energy is the energy that takes one electron out of that atom's core shell, with the other electrons relaxed and the nuclei held, as in the main line of an X-ray photoelectron spectrum (XPS). It counts from the clean face's vacuum level, with the substrate's own lines held where they are on the clean face, as spectra are aligned in practice. A measured spectrum counts from the sample's Fermi level, and so lies several eV lower, so it's the distances between the lines here, the substrate's included, that compare with one. A shift is this line less the other, so that a positive one is a higher binding energy. Its initial-state part is the change in the depth of the shell's Kohn–Sham level without a hole, and its final-state part is the rest, which is negative where the hole is better screened. Satellites, multiplets and vibrations are left out.", "method": "Plane-wave PAW DFT in VASP 6.6.1, in r²SCAN, HSE06 and PBEsol, all on that one structure, with a cutoff of 450 eV, real-space projectors, Gaussian smearing of 0.05 eV, the Γ point, and the Coulomb kernel cut off across the vacuum. The PAW files are Mg_GW, O, In_d, C and H. Each energy is the difference of two self-consistent total energies, with and without the hole (ΔSCF). The hole is spherical and has no spin, and the rest of the core is frozen. The runs have no spin. The electron leaves the slab. Our own classical correction turns the thin slab, with a hole in every cell, into a thick solid with one hole. It treats the hole as a charge in a layered dielectric (after Komsa and Pasquarello, Phys. Rev. Lett. 110, 095505, 2013), whose permittivity is the slab's own answer to a field in r²SCAN. With a hole the bands' fillings are held, with few or no empty bands, so VASP's warnings of too few bands and of their order are expected. The energy is minimised until a step gains under 3 meV, or for at most 16 steps (twice, if those still gain over 30), in PBEsol from the ground state's orbitals, and then in each other functional from the last one's. That aims at the state which grows out of the ground state, though where the hole pulls an empty level down, electrons can drift into it. Charges are Bader's, from critic2, and count the hole's own. They're only a rough guide to a shift, since a hole makes its atom's basin swell, and the border between two atoms of one element moves easily. So a species' gain of Bader electrons overstates what the hole draws from the slab, most of all where its atom is bonded to the surface. A bond here is a distance within about 0.4 Å of the sum of two covalent radii.", "scale": "The calculation gives only differences, so each functional is made to match one measured line of each element, which no shift depends on: In 3d5/2 at 443.9 eV from the Fermi level in indium (as given by the X-Ray Data Booklet), with HSE06 made to match r²SCAN on InMe3 gas instead; C 1s at 290.84 eV in CH4 gas (as given by Wang and Chong, 2025); O 1s at 539.9 eV in H2O gas (as given by Ozaki et al., 2016); Mg 2p3/2 at 49.5 eV from the Fermi level in magnesium (as given by the X-Ray Data Booklet), with HSE06 made to match r²SCAN on MgCp2 gas instead. ", "known_errors": "Our lab check was on OH, water and small molecules on oxides, half of them on TiO₂. r²SCAN missed 14 measured shifts between two lines of one element in one sample by 0.30 eV on average, or 11% of their mean size (HSE06 by 0.31 eV and PBEsol by 0.29 eV), and by 1.1 at most, and had the right sign in 14 of the 14 of 0.2 eV or more. It missed 4 distances between lines of unlike elements by 0.34 eV on average, or 0.16% (HSE06 by 0.26 eV and PBEsol by 0.53 eV), and by 0.5 at most. That met our own marks. It had no case like this one, with such a species on this sort of substrate, so these values' errors may be larger. The scale of In and Mg is set in a metallic crystal, and carries over to other materials less well. On such scales r²SCAN's binding energies of gases were off from measurements by -0.1 to +0.1 eV for Sn, -1.2 to -0.3 eV for Ti, -1.1 to -0.3 eV for Cr, +0.3 to +0.4 eV for Fe and +0.2 to +0.9 eV for Co (at most 0.3%), and no other element was tested. A distance between such a line and another element's has that error too, and shifts between like compounds should be surer. On the molecules by which we chose the PAW files, r²SCAN's shifts differed on average from those of all-electron PySCF, whose whole core relaxes, by 0.04 eV for In (2%; 3 molecules; 0.08 eV in the final-state part alone), 0.05 eV for C (1%; 10 molecules; 0.03 eV in the final-state part alone), 0.03 eV for O (2%; 8 molecules; 0.05 eV in the final-state part alone) and 0.29 eV for Mg (12%; 4 molecules; 0.07 eV in the final-state part alone). In tests on a few insulators and semiconductors, a line moved by 0.03 eV on average and 0.16 at most with the holes twice as far apart, at the same coverage (21 holes, in PBEsol); by 0.03 eV on average and 0.10 at most with a thicker slab (9 holes, in PBEsol); by 0.01 eV on average and 0.08 at most with a finer k-mesh (15 holes, in PBEsol); by 0.03 eV on average and 0.13 at most with a cutoff of 600 eV and exact projectors (9 holes, in r²SCAN). Between our thin slabs of one compound, the distance of the substrate's own lines from each other varies by up to about 0.4 eV (0.7 in SrTiO₃). No shift of a surface species from a free molecule was checked against measurements, and such a one also has the error of the face's vacuum level. The lines are for this coverage, and include the field of the species in the other cells. In three PBEsol tests outside metals, a quarter of the coverage moved a line by 0.14 to 0.37 eV, or 14 to 27% of the species' change to the vacuum level. A line also depends on its structure: bonds 0.02 Å shorter moved one molecule's Hf 4f by 0.22 eV.", "substrate": {"about": "Its own lines are of a hole on one atom near the clean slab's middle, which is only 2 Å under its outermost atoms, moved by their initial-state shifts to the mean of that element's atoms there.", "binding_energy_eV": {"Mg 2p3/2": {"r²SCAN": 53.14, "HSE06": 53.14, "PBEsol": 53.01}, "O 1s": {"r²SCAN": 533.87, "HSE06": 533.69, "PBEsol": 534.04}}, "electronic_permittivity_in_the_slab's_middle_in_r²SCAN": 3.2, "change_of_the_vacuum_level_from_the_clean_face's_in_r²SCAN_eV": 0.33}, "lines": [{"line": "In 3d5/2", "atom": "In1", "which_is": "In in InMe3, bonded to 3 C, and to O of the surface", "atoms_like_it_with_itself": 1, "bond_lengths_ang": {"C": [2.19, 2.19, 2.2], "surface O": [2.3]}, "height_over_the_clean_face's_outermost_heavy_atom_ang": 2.4, "binding_energy_eV": {"r²SCAN": 448.48, "HSE06": 448.43, "PBEsol": 448.46}, "shifts": [{"from": "free InMe3's In bonded to 3 C", "eV": {"r²SCAN": -2.02, "HSE06": -2.06, "PBEsol": -2.04}, "initial-state_part_in_r²SCAN_eV": -0.89, "final-state_part_in_r²SCAN_eV": -1.13}], "in_r²SCAN": {"bader_charge_without_and_with_the_hole_e": [1.23, 1.58], "species'_gain_of_bader_electrons_with_the_hole": 0.17, "correction_for_the_hole's_images_already_included_eV": 2.21}}, {"line": "C 1s", "atom": "C2", "which_is": "C in InMe3, bonded to 3 H and In", "atoms_like_it_with_itself": 3, "bond_lengths_ang": {"H": [1.09, 1.09, 1.1], "In": [2.19]}, "height_over_the_clean_face's_outermost_heavy_atom_ang": 2.9, "binding_energy_eV": {"r²SCAN": 288.0, "HSE06": 288.0, "PBEsol": 288.09}, "shifts": [{"from": "free InMe3's C bonded to 3 H and In", "eV": {"r²SCAN": -1.35, "HSE06": -1.39, "PBEsol": -1.39}, "initial-state_part_in_r²SCAN_eV": -0.38, "final-state_part_in_r²SCAN_eV": -0.97}], "in_r²SCAN": {"bader_charge_without_and_with_the_hole_e": [-0.47, -1.21], "species'_gain_of_bader_electrons_with_the_hole": 0.12, "range_of_the_like_atoms'_initial-state_shifts_from_this_one_eV": [-0.09, 0.01], "correction_for_the_hole's_images_already_included_eV": 2.27}}, {"line": "O 1s", "atom": "O3", "which_is": "surface O bonded to 5 Mg, and to In of the species", "atoms_like_it_with_itself": 1, "bond_lengths_ang": {"Mg": [2.15, 2.15, 2.15, 2.17, 2.28], "species In": [2.3]}, "height_over_the_clean_face's_outermost_heavy_atom_ang": 0.2, "binding_energy_eV": {"r²SCAN": 534.18, "HSE06": 534.04, "PBEsol": 534.33}, "shifts": [{"from": "the substrate's own line", "eV": {"r²SCAN": 0.31, "HSE06": 0.35, "PBEsol": 0.29}, "initial-state_part_in_r²SCAN_eV": 0.75, "final-state_part_in_r²SCAN_eV": -0.44}], "in_r²SCAN": {"bader_charge_without_and_with_the_hole_e": [-1.61, -0.94], "correction_for_the_hole's_images_already_included_eV": 2.02}}], "agreement_of_the_functionals": {"shifts_whose_sign_they_agree_on": 3, "shifts_whose_sign_they_disagree_on": 0, "their_mean_span": "0.05 eV, or 4% of the shifts' mean size"}, "clean_face's_top_atoms'_binding_energies_in_r²SCAN_eV": ["O bonded to 5 Mg, 0.0 Å deep: 533.71"], "structure": {"about": "In Å, with z along the outward normal. The atoms with lines are numbered, and the rest of the species and the slab's nearest atoms follow.", "cell_ang": [[11.866, 0.0, 0.0], [0.0, 11.866, 0.0], [0.0, 0.0, 19.0]], "atoms": ["In1 0.00 0.00 0.00", "C2 2.04 0.64 0.50", "O3 0.16 -0.14 -2.29", "C -1.48 1.60 0.32", "H -1.58 1.62 1.41", "H -2.48 1.41 -0.07", "H -1.15 2.59 0.02", "H 2.33 1.58 0.01", "H 2.79 -0.11 0.26", "H 2.06 0.83 1.57", "C -0.75 -2.00 0.48", "H -0.97 -2.00 1.55", "H -1.69 -2.27 -0.02", "H -0.03 -2.79 0.28", "Mg -1.35 -1.66 -2.45", "Mg 1.67 -1.65 -2.49", "Mg 1.68 1.37 -2.46", "Mg -1.37 1.39 -2.43", "Mg 0.15 -0.13 -4.57", "O 3.13 -0.15 -2.48", "O 0.17 -3.11 -2.47", "O 0.16 2.83 -2.46", "O -2.82 -3.11 -2.45", "O -2.83 2.85 -2.48", "O -2.81 -0.14 -2.45", "O 3.13 2.83 -2.45", "Mg -4.30 1.35 -2.49", "Mg -1.33 4.32 -2.49", "O -1.32 -1.61 -4.55", "O -1.32 1.34 -4.54", "O 1.63 1.34 -4.55", "O 1.63 -1.61 -4.56", "Mg 4.61 1.34 -2.49", "Mg -1.33 -4.59 -2.48"]}, "run_times": ["the ground state of a slab in VASP, in PBEsol and then r²SCAN and then HSE06, with its answer to a field (109 atoms): 662 s on 16 vCPUs (AMD EPYC).", "a core hole of a slab in VASP, in PBEsol and then r²SCAN and then HSE06, 3 runs (109 atoms): 314 to 483 s each on 16 vCPUs (AMD EPYC)."]}